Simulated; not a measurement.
{"formula": "Ni6SbSe2", "space_group": "I4mm", "property": "orbital make-up of the electronic states", "method": {"name": "r²SCAN, with Löwdin's projections of the states", "program": "our DFT code", "known_error": "In our tests on 61 crystals, our DFT code and VASP agreed within 0.05 eV on a centre and 1 point on a share nine times in ten, but another choice of orbitals often changes a share by 10 to 60% of itself, and typically moves a centre by 0.1 eV, or by 0.3 for an early metal's d and 0.7 for a metal's p."}, "notes": ["Our DFT code projects the states on free atoms' orbitals, made orthogonal by Löwdin's method, and our own script averages over energy, so counts and shares are approximate.", "A shell's centre is the mean energy of the middle 80% of its filled states, over all its element's atoms, and its marks are the means around their 10% and 90% points. Its count includes its share of the bonds, so a formally empty shell has one too.", "Energies are from the Fermi level, and states are counted down to −12 eV, or −17 for Sb 5s, Sb 5p and Se 4p. A shell may have gaps between its marks, so its centre is a mean and needn't be a level. Weight in a distant band can pull a mark far out, and the centre too.", "Densities of states are of both spins, and are converged to about 5%, except beside narrow peaks and in dips. Those at the Fermi level are averaged over about 0.1 eV, so beside a steep edge they take in its tail.", "The rest of the states lies in shells that aren't named, such as most elements' outer s, or in no orbital, as between the atoms. Most metals' empty p shells aren't projected on, so their neighbours' counts and shares take in part of that weight.", "These states are calculated without spin–orbit coupling, which would split Sb 5p and Se 4p."], "caution": "The crystal's structure or ground state is in some doubt; see the notes after the results.", "structure": {"cell": {"a": 3.686, "c": 18.436}, "sites": [["Ni", "2a", 0, 0, 0], ["Ni", "2a", 0, 0, 0.3], ["Ni", "4b", 0, 0.5, 0.0992], ["Ni", "4b", 0, 0.5, 0.3991], ["Sb", "2a", 0, 0, 0.498], ["Se", "2a", 0, 0, 0.176], ["Se", "2a", 0, 0, 0.8158]], "relaxed_in": "r²SCAN", "starting_structure": "a calculated one, made by putting other elements into a structure from the Materials Project or the Crystallography Open Database and relaxing it with the learned potential PET-OMat"}, "values": {"filled_shells": {"Ni 3d": {"electrons_per_atom": 8.9, "centre_eV": -2.04, "lower_mark_eV": -4.1, "upper_mark_eV": -0.8}, "Sb 5s": {"electrons_per_atom": 1.6, "centre_eV": -11.34, "lower_mark_eV": -12.7, "upper_mark_eV": -5.6}, "Sb 5p": {"electrons_per_atom": 3.6, "centre_eV": -5.54, "lower_mark_eV": -7.6, "upper_mark_eV": -2.6}, "Se 4p": {"electrons_per_atom": 4.5, "centre_eV": -5.12, "lower_mark_eV": -7.1, "upper_mark_eV": -1.7}}, "states_at_the_fermi_level_per_eV_per_atom": 0.6, "mean_states_per_eV_per_atom_in_ranges_from_the_fermi_level": {"−1.5 to 0 eV": 1.41, "−0.3 to 0 eV": 0.63, "0 to 0.3 eV": 0.79, "0 to 1.5 eV": 0.46}, "shares_at_the_fermi_level_percent": {"Ni 3d": 72, "Se 4p": 15, "Sb 5p": 6, "Sb 5s": 1, "the rest": 6}, "states_at_the_fermi_level_per_eV_per_atom_of_its_element": {"Ni 3d": 0.65, "Sb 5s": 0.032, "Sb 5p": 0.32, "Se 4p": 0.41}}, "ground_state": {"method": "r²SCAN", "program": "our DFT code", "energy_above_hull_meV_per_atom": 48, "magnetic_order": "ferromagnetic", "kind_of_order_is_decided_in_this_method": false}, "notes_on_the_results": {"notes": ["Within 1.5 eV of the Fermi level the density of states, per eV and atom and averaged over about 0.1 eV, is highest (2.46) at the lower end of that range. Within 1.5 eV of the Fermi level it is lowest (0.15) at +1.40 eV.", "The remaining notes are on the crystal's structure and ground state.", "The magnetic order is undecided, since the lowest states are too close to rank with confidence. DFT often gives a metal weak moments that the real one lacks, so this one's may not be real."]}, "run_times": {"this_property": ["Our DFT code, r²SCAN single point with density of states (9 atoms, 10×10×10 k-mesh, 18×18×18 k-mesh for the density of states, spin-polarised): 3.2 min on 16 vCPUs (AMD EPYC)."]}}